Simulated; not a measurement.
{"material": "amorphous Y₀.₆Ga₀.₄O₀.₉₁N₀.₃₉ on 4H-SiC", "family": "amorphous insulators on GaN and silicon carbide", "design": {"channel": "4H-SiC", "host": "Y", "guest": "Ga", "share": 0.4, "nitrogen": 0.3}, "what": "one cell of amorphous Y₀.₆Ga₀.₄O₀.₉₁N₀.₃₉", "formula": "Ga20Y30N20O45", "method": "Quenched from the melt with the learned potential PET-MAD, which also gave the vibrations, and relaxed with its cell in r²SCAN (our DFT code). The gap with vibrations is from one snapshot, so its difference from the gap at rest is noisy. A gap is at Γ. It passes over one filled level for every 20 anions, and up to as many empty ones that are spread over fewer than ten atoms. The optical permittivity is from r²SCAN in VASP.", "check_against_measurements": {"summary": "Barriers for holes were compared with 18 photoemission values from three groups, mostly of simple oxides on GaN. A change of insulator within one group's values was 0.63 eV off, against 1.03 eV for predicting no change, but among the metal oxides alone it was hardly better than predicting no change. Barriers for electrons failed the same check (1.6 eV off, no better than no change), and oxynitrides, the interface's own dipole and the other properties are unchecked.", "properties": {"barrier for holes": {"bar": "missed, with an error in a change of 0.63 eV, where 0.5 was allowed and predicting no change gives 1.03", "least_change_taken_as_resolved": "0.65 eV"}}, "failed": {"barrier for electrons": "an error in a change of 1.63 eV, against a bar of 0.50 and 1.60 for predicting no change"}}, "known_limit": "Against 12 measured cases on GaN and SiC, ten of this method's conduction edges were within about 0.8 eV, as often high as low. MgO's was about 3 eV too low, and that of an oxide of Al and Ti 1.5 eV too high. So a change in the barrier for electrons between insulators was no better than predicting none.", "caveats": ["By our own rule, a cell is partly crystallised if its cations' strongest Bragg peak is over half a perfect crystal's. Glassy ones have 0.15 to 0.4 of it, and some lie between.", "The hybrid's gaps of these glasses can miss those of real films by about 2 eV either way. Silica's is 9.9 eV against a measured 8.9 (Afanas'ev and Stesmans, 2000), and MgO's barriers on GaN are 2.3 eV for holes and 0.1 for electrons, against a measured 1.2 and 2.8 (Supardan and colleagues, 2019)."], "quench_ps": 14.1, "partly_crystallised": false, "density_g_cm3": 5.116, "optical_permittivity_zz": 4.393, "gap_ev": {"r2scan": 2.742, "hse06": 3.561, "dielectric_dependent_pbe0": 4.104, "dielectric_dependent_pbe0_with_vibrations": 3.918}, "cations": {"Ga": {"anions_around": 4.1, "median_bond_angstrom": 1.924}, "Y": {"anions_around": 6.0, "median_bond_angstrom": 2.328}}, "largest_force_left_ev_angstrom": 0.052, "structure_from_learned_potential": {"lattice_angstrom": [[11.795, 0.0, 0.0], [0.0, 11.795, 0.0], [0.0, 0.0, 11.795]], "sites_fractional": [["O", 0.9173, 0.8681, 0.3467], ["O", 0.5232, 0.5871, 0.1201], ["O", 0.0587, 0.6983, 0.2437], ["N", 0.4213, 0.9554, 0.5173], ["Ga", 0.3655, 0.6336, 0.1508], ["O", 0.0073, 0.0696, 0.9574], ["O", 0.285, 0.1999, 0.4175], ["Ga", 0.7072, 0.9547, 0.05], ["Y", 0.0902, 0.6149, 0.0799], ["Ga", 0.8939, 0.021, 0.8638], ["N", 0.6901, 0.559, 0.571], ["Ga", 0.8159, 0.411, 0.1402], ["Y", 0.1395, 0.5865, 0.3708], ["Y", 0.6045, 0.7515, 0.1789], ["Ga", 0.5203, 0.9459, 0.6442], ["O", 0.837, 0.1662, 0.8188], ["Ga", 0.2647, 0.6396, 0.9119], ["Y", 0.2039, 0.3322, 0.5529], ["Ga", 0.3559, 0.4079, 0.9476], ["Ga", 0.8342, 0.7732, 0.9646], ["O", 0.6982, 0.63, 0.3223], ["N", 0.6919, 0.3082, 0.5584], ["O", 0.9304, 0.0429, 0.1868], ["O", 0.5608, 0.1867, 0.8556], ["Y", 0.0197, 0.8033, 0.4974], ["Y", 0.3676, 0.798, 0.4161], ["O", 0.5509, 0.8809, 0.0328], ["N", 0.9716, 0.9442, 0.7428], ["O", 0.75, 0.4241, 0.9853], ["N", 0.5608, 0.1593, 0.3726], ["O", 0.2037, 0.7201, 0.4799], ["Ga", 0.161, 0.4401, 0.8294], ["O", 0.1247, 0.1945, 0.0856], ["Y", 0.4957, 0.5574, 0.668], ["Y", 0.0458, 0.7772, 0.8229], ["O", 0.5267, 0.6443, 0.8212], ["Y", 0.7921, 0.9254, 0.6668], ["Y", 0.974, 0.057, 0.373], ["N", 0.4713, 0.9373, 0.7992], ["O", 0.4118, 0.7663, 0.2293], ["O", 0.2435, 0.0134, 0.7517], ["N", 0.0956, 0.4256, 0.1695], ["O", 0.8546, 0.2561, 0.1074], ["N", 0.614, 0.8785, 0.3538], ["Ga", 0.7636, 0.9132, 0.301], ["Y", 0.4927, 0.0536, 0.9559], ["O", 0.3194, 0.4888, 0.5569], ["Y", 0.715, 0.2414, 0.9379], ["N", 0.9868, 0.7664, 0.0074], ["N", 0.7714, 0.9164, 0.8992], ["Y", 0.6874, 0.4426, 0.4128], ["Y", 0.7017, 0.1785, 0.2198], ["Y", 0.2091, 0.6183, 0.6549], ["Y", 0.959, 0.291, 0.7399], ["O", 0.2616, 0.7314, 0.0527], ["Y", 0.3129, 0.9001, 0.1324], ["O", 0.8848, 0.062, 0.5507], ["O", 0.8716, 0.4221, 0.3042], ["N", 0.2494, 0.7524, 0.7944], ["O", 0.6347, 0.0599, 0.6392], ["Ga", 0.3252, 0.8857, 0.7901], ["Ga", 0.9741, 0.1501, 0.0916], ["O", 0.7022, 0.6863, 0.9858], ["Ga", 0.507, 0.0046, 0.3719], ["O", 0.8342, 0.7884, 0.5572], ["O", 0.1052, 0.4139, 0.4211], ["N", 0.6544, 0.1043, 0.0604], ["O", 0.1582, 0.9631, 0.2097], ["N", 0.7779, 0.8496, 0.1526], ["N", 0.1057, 0.5789, 0.8892], ["O", 0.6719, 0.3683, 0.2145], ["Y", 0.1841, 0.1212, 0.8971], ["O", 0.9645, 0.6237, 0.444], ["Ga", 0.7207, 0.4272, 0.6625], ["Y", 0.8988, 0.5238, 0.9047], ["Y", 0.8777, 0.6323, 0.2808], ["Y", 0.237, 0.1434, 0.2431], ["N", 0.8589, 0.4483, 0.735], ["O", 0.0576, 0.2067, 0.3147], ["Ga", 0.4027, 0.5346, 0.4271], ["Y", 0.6515, 0.7305, 0.4881], ["O", 0.4935, 0.4018, 0.3939], ["Ga", 0.2535, 0.4293, 0.1918], ["O", 0.3137, 0.0411, 0.0046], ["Ga", 0.4407, 0.2456, 0.4325], ["O", 0.8684, 0.6896, 0.8102], ["O", 0.6285, 0.8259, 0.6604], ["O", 0.3935, 0.2377, 0.593], ["Ga", 0.1126, 0.341, 0.0288], ["Y", 0.9973, 0.8738, 0.1633], ["O", 0.0032, 0.354, 0.9112], ["Ga", 0.0268, 0.0509, 0.6376], ["O", 0.1055, 0.9802, 0.5066], ["N", 0.4671, 0.6634, 0.4977], ["Y", 0.6027, 0.8035, 0.8554], ["O", 0.7862, 0.0701, 0.3412], ["O", 0.3277, 0.5149, 0.8129], ["Y", 0.8781, 0.6142, 0.6315], ["O", 0.5, 0.3768, 0.9989], ["Y", 0.5994, 0.5304, 0.9465], ["O", 0.5865, 0.4156, 0.7584], ["O", 0.0463, 0.6995, 0.6516], ["O", 0.8988, 0.545, 0.1084], ["Y", 0.7173, 0.1381, 0.499], ["Y", 0.2701, 0.0694, 0.5709], ["Ga", 0.0209, 0.3575, 0.3005], ["N", 0.1063, 0.1888, 0.6534], ["N", 0.2298, 0.3167, 0.911], ["O", 0.3815, 0.0039, 0.2715], ["Y", 0.4921, 0.4097, 0.1857], ["O", 0.3406, 0.2982, 0.197], ["N", 0.3191, 0.5451, 0.2882], ["N", 0.299, 0.5158, 0.0545], ["O", 0.1177, 0.4397, 0.6802], ["Y", 0.5504, 0.2399, 0.6876]]}, "structure_after_r2scan": {"lattice_angstrom": [[11.749, 0.165, 0.177], [0.165, 11.908, 0.176], [0.177, 0.176, 11.75]], "sites_fractional": [["O", 0.9225, 0.8654, 0.3404], ["O", 0.5246, 0.5903, 0.1343], ["O", 0.0634, 0.6832, 0.2469], ["N", 0.4205, 0.9539, 0.5194], ["Ga", 0.3625, 0.6388, 0.1532], ["O", 0.9918, 0.1096, 0.9288], ["O", 0.2817, 0.197, 0.4145], ["Ga", 0.6892, 0.97, 0.0503], ["Y", 0.0899, 0.6103, 0.0788], ["Ga", 0.8757, 0.0318, 0.8608], ["N", 0.6984, 0.554, 0.5715], ["Ga", 0.8187, 0.4089, 0.1403], ["Y", 0.1489, 0.5748, 0.3854], ["Y", 0.6064, 0.7529, 0.1901], ["Ga", 0.5191, 0.9428, 0.6449], ["O", 0.8005, 0.1727, 0.8169], ["Ga", 0.2692, 0.6361, 0.9112], ["Y", 0.1914, 0.3298, 0.5538], ["Ga", 0.3668, 0.4131, 0.9351], ["Ga", 0.8303, 0.795, 0.0072], ["O", 0.7045, 0.6368, 0.3231], ["N", 0.7008, 0.3042, 0.5488], ["O", 0.9479, 0.0293, 0.1705], ["O", 0.5205, 0.1957, 0.8461], ["Y", 0.0243, 0.8, 0.4943], ["Y", 0.3693, 0.7964, 0.4243], ["O", 0.5378, 0.8878, 0.0407], ["N", 0.9611, 0.9486, 0.7465], ["O", 0.7533, 0.4252, 0.9884], ["N", 0.5598, 0.1588, 0.3722], ["O", 0.2056, 0.7245, 0.4753], ["Ga", 0.1498, 0.4363, 0.8336], ["O", 0.1264, 0.1848, 0.0791], ["Y", 0.5172, 0.559, 0.6846], ["Y", 0.0355, 0.775, 0.8224], ["O", 0.5482, 0.6442, 0.8336], ["Y", 0.7916, 0.9188, 0.6623], ["Y", 0.9793, 0.0506, 0.3606], ["N", 0.4713, 0.9339, 0.8019], ["O", 0.4142, 0.7641, 0.2405], ["O", 0.2444, 0.0141, 0.7495], ["N", 0.1003, 0.4203, 0.1643], ["O", 0.8623, 0.2561, 0.1269], ["N", 0.6203, 0.88, 0.3593], ["Ga", 0.7695, 0.9152, 0.2987], ["Y", 0.4789, 0.0548, 0.9486], ["O", 0.2783, 0.4947, 0.5217], ["Y", 0.6679, 0.2665, 0.9229], ["N", 0.9866, 0.7681, 0.0133], ["N", 0.7649, 0.9223, 0.9061], ["Y", 0.6876, 0.4409, 0.412], ["Y", 0.6956, 0.1828, 0.2128], ["Y", 0.2162, 0.6162, 0.6584], ["Y", 0.9481, 0.2757, 0.7647], ["O", 0.2564, 0.7372, 0.0686], ["Y", 0.3271, 0.8996, 0.1359], ["O", 0.8832, 0.0501, 0.5397], ["O", 0.8715, 0.4226, 0.3053], ["N", 0.2504, 0.7545, 0.7988], ["O", 0.6322, 0.056, 0.6331], ["Ga", 0.3242, 0.8856, 0.7955], ["Ga", 0.9724, 0.15, 0.0826], ["O", 0.7046, 0.6968, 0.0055], ["Ga", 0.5088, 0.0051, 0.3739], ["O", 0.836, 0.7833, 0.5552], ["O", 0.0948, 0.4036, 0.4172], ["N", 0.6375, 0.12, 0.0529], ["O", 0.1697, 0.9588, 0.2257], ["N", 0.767, 0.8641, 0.1486], ["N", 0.1109, 0.5816, 0.8864], ["O", 0.6715, 0.3718, 0.2168], ["Y", 0.1826, 0.1273, 0.8862], ["O", 0.9713, 0.6192, 0.45], ["Ga", 0.7327, 0.4153, 0.6565], ["Y", 0.8987, 0.527, 0.9039], ["Y", 0.8865, 0.6178, 0.2878], ["Y", 0.2419, 0.1422, 0.2398], ["N", 0.8617, 0.4397, 0.7393], ["O", 0.059, 0.2011, 0.3082], ["Ga", 0.4015, 0.5329, 0.4269], ["Y", 0.6584, 0.7274, 0.4923], ["O", 0.492, 0.3992, 0.3961], ["Ga", 0.256, 0.433, 0.1842], ["O", 0.3028, 0.0354, 0.9998], ["Ga", 0.4348, 0.244, 0.4292], ["O", 0.8708, 0.6823, 0.8033], ["O", 0.6282, 0.8211, 0.6622], ["O", 0.3865, 0.2423, 0.5887], ["Ga", 0.1235, 0.3336, 0.0317], ["Y", 0.025, 0.8634, 0.1699], ["O", 0.0135, 0.3605, 0.9153], ["Ga", 0.0192, 0.0503, 0.6339], ["O", 0.106, 0.9793, 0.507], ["N", 0.4639, 0.6519, 0.5083], ["Y", 0.609, 0.8074, 0.8634], ["O", 0.7908, 0.0716, 0.3268], ["O", 0.3493, 0.5195, 0.8003], ["Y", 0.8869, 0.6064, 0.6322], ["O", 0.5112, 0.384, 0.9976], ["Y", 0.6092, 0.5454, 0.9729], ["O", 0.5976, 0.3981, 0.7544], ["O", 0.0524, 0.7012, 0.6508], ["O", 0.8999, 0.5425, 0.107], ["Y", 0.7201, 0.1349, 0.4903], ["Y", 0.2647, 0.0663, 0.5666], ["Ga", 0.021, 0.3515, 0.2956], ["N", 0.0943, 0.1862, 0.6577], ["N", 0.2406, 0.3209, 0.9098], ["O", 0.3889, 0.0086, 0.2688], ["Y", 0.4898, 0.4109, 0.1916], ["O", 0.3426, 0.2995, 0.1907], ["N", 0.3238, 0.5392, 0.2809], ["N", 0.3091, 0.524, 0.0436], ["O", 0.1235, 0.4456, 0.6824], ["Y", 0.5466, 0.2349, 0.6744]]}, "run_times": ["r²SCAN and HSE06 on the channel's crystal in our DFT code (8 atoms): 8 s on 16 vCPUs (Intel Xeon).", "melt, quench and vibrations of the glass with PET-MAD, 6 runs (115 atoms): 1,914 to 2,595 s each on 4 vCPUs (AMD EPYC).", "r²SCAN relaxation of the glass in our DFT code, 6 runs (115 atoms): 233 to 635 s each on 16 vCPUs (Intel Xeon).", "levels of the glass in our DFT code, once with HSE06 and twice with dielectric-dependent PBE0, 6 runs (115 atoms): 401 to 928 s each on 16 vCPUs (Intel Xeon).", "melt and quench of the insulator on the channel with PET-MAD, 10 runs (282 atoms): 1,161 to 1,772 s each on 16 vCPUs (AMD EPYC).", "r²SCAN relaxation of the stack in our DFT code, 10 runs (378 atoms): 266 to 667 s each on 16 vCPUs (Intel Xeon)."]}